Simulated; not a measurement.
{"what": "The least recoil energy that knocks HfCl off a surface, as in sputtering and in the ion step of plasma atomic layer etching", "surface": "hydroxylated monoclinic HfO₂(-111), with 2.3 terminal OH and 2.3 bridging OH per nm², then modified (OH replaced by Cl: 4 in the cell, or 3.1 per nm²)", "kick": "It's given to the group HfCl, led by its Hf, with ligands that it shared with its neighbours, along the outward normal. All its atoms get the same velocity, whereas a real collision usually hits one. Of a recoil of the Hf alone, only 83% would be the motion of the group as a whole, so its threshold could be quite different.", "series": "Other records change the material, its ending, the modifier, its coverage, the kicked atoms or the angle.", "method": "Born–Oppenheimer molecular dynamics in plane-wave PAW DFT, with r²SCAN in VASP, a cutoff of 400 eV and no dipole correction. It has Γ alone, Gaussian smearing of 0.08 eV, whose free energy it follows, and the PAW files Cl, H, Hf_pv and O.", "search": "The kicked atoms are given one common velocity, and the rest start still, at 0 K. Velocity Verlet moves them on VASP's forces, with no thermostat and a time step that keeps each move under about 0.1 Å. As bonds stretch, the electrons are solved again from spin-polarised starts, and a lower state is taken. A trial near the threshold then goes back to about where that state became the lower. The energy that it still gains is added to the outward motion of the kicked atoms and their ligands. A trial ends once the leading atom has turned back, or has come clear, with whatever it carries, by 2.5 Å more than the covalent radii's sum and at least 4 Å, or by 0.8 Å less once it's over the whole slab and pulled by under 0.2 eV/Å. One that does neither in 1.6 ps or 700 steps, or that nears the slab's next image, counts as not leaving. One that is clear counts as leaving if it has energy to spare. That is its kinetic energy along the normal, less the binding that remains and the numerical drift of the total energy, of which a hot molecule, or one with atoms that weren't kicked, is charged only its rise's share. The binding comes from the slab and the fragment calculated apart, each neutral and as it stands. Kicks are tried until one that takes it off and one that doesn't lie within 6%. That assumes that a stronger kick never does less, which can fail where the atom runs into others or can take them with it. Where that seemed likely, a weaker kick was tried too.", "limits": "This is one site and one direction, and counts only the first flight. What leaves is taken to be neutral, and the electrons stay in their lowest state that was found. Their total spin is free to change, which a real flight may be too quick for, and would then cost more. There are no vibrations, which would spread the threshold, and no spin–orbit coupling, which would lower it for a heavy open-shell atom. It isn't the ion energy at which sputtering begins, since an ion passes on only part of its energy, and that has to be turned outwards.", "check_against_measurements": "Three thresholds in r²SCAN were checked against electron-beam damage. A threshold's largest part is the energy to free an atom, which was checked by 24 elements' cohesive energies, without zero-point or spin–orbit terms. In r²SCAN those are a mean of 0.36 eV (6%) off, and the differences between elements 0.51 eV (25%), of which 94% have the right sign. The three thresholds meet the marks that were set beforehand, and those differences miss theirs, of 20%. Neither check has a surface of this sort, so it's unchecked.", "slab": "Hf₃₆Cl₄H₈O₇₄, over 131 Å². The slab was cut from the bulk crystal, with 3 trilayers, of which the lowest is held. Water was split on it, at places that were sought with the learned potential PET-MAD and ranked in r²SCAN+rVV10. Its back has the same ending, which is held too. Of the surface before its modification: A terminal OH can lean over to bridge two Hf at almost no change of energy, so an adsorbate can move it. On the like face of ZrO₂ every OH is bridging. The modified layer is the lowest, in r²SCAN+rVV10 in our DFT code, of those that learned potentials proposed after 5,611 trial structures. A plasma leaves a layer that is less ordered, and often thicker. Its lattice is r²SCAN+rVV10's, from our DFT code. Its free atoms were relaxed in r²SCAN in VASP, to a largest force of 0.02 eV/Å.", "threshold_in_r²SCAN": {"eV": 24.3, "between_eV": [23.62, 24.92], "found": "as the middle of those two kicks, to within 2.7%", "the_Hf_leaves_just_above_it_as": "HfCl₂", "note": "After a kick of 23.62 eV, HfCl₂O comes clear, but too slowly along the normal to get away. It then still has 1.7 eV of sideways motion, and wasn't followed further, so it might bounce off, and a kick under this threshold remove it in the end."}, "the_kicked_atoms": {"about": "In r²SCAN, before the kick. Bonds are judged by distance, up to 1.25 times the covalent radii's sum, but none is counted between a compound's cations, and only one for an H on a non-metal. Bader's charges scatter by about 0.1 e between like atoms.", "kicked_mass_Da": 213.9, "depth_of_the_Hf_under_the_highest_atom_Å": 1.83, "bonds_to_the_rest_Å": {"Hf–O": [2.02, 2.08, 2.13, 2.15, 2.19], "Hf–Cl": [3.01], "Cl–Hf": [2.64]}, "bonds_within_the_group_Å": {"Hf–Cl": [2.54]}, "in_the_way": "Going straight, a kicked Hf would pass 2.40 Å from Cl 117. They're 3.01 Å apart at rest, and their covalent radii sum to 2.77. That atom is carried off too.", "Bader_charges_e": {"the_kicked_Hf": 2.61, "the_whole_group": 1.93, "mean_of_the_atoms_that_hold_it": {"Cl": -0.72, "Hf": 2.6, "O": -1.3}}, "the_slab's_gap_on_these_k_points_eV": 4.53}, "frozen_removal_energy": {"about": "The energy to take the kicked atoms far away with every atom frozen, theirs and the slab's, as single points on the r²SCAN structure. The slab and the free atoms are each neutral, and each the lowest that a few starting spins led to. The other methods start from r²SCAN's electronic states, and only rVV10 has long-range dispersion. Nothing relaxes, so it's more than a desorption energy.", "eV": {"r²SCAN": 21.35, "r²SCAN+rVV10": 21.84, "PBEsol": 21.06, "RPBE": 18.58, "HSE06": 21.39}, "the_methods": "agree that it costs energy", "spread_eV": 3.26, "spread_%_of_r²SCAN's": 15.3, "moments_in_r²SCAN_μB": {"free HfCl": 1, "the slab that is left": 3.0}}, "trials_in_r²SCAN": [{"kick_eV": 20.08, "outcome": "the Hf turned back", "after_fs": 334, "steps_calculated": 223, "highest_rise_of_the_group's_centre_Å": 3.79, "drift_of_the_total_energy_%_of_the_kick": 2.5}, {"kick_eV": 23.62, "outcome": "HfCl₂O comes clear, but would fall back", "after_fs": 693, "steps_calculated": 477, "highest_rise_of_the_group's_centre_Å": 5.5, "binding_that_remains_eV": 0.22, "spare_eV": -0.34, "gained_by_changes_of_spin_state_eV": 0.17, "drift_of_the_total_energy_%_of_the_kick": 6.0}, {"kick_eV": 24.92, "outcome": "HfCl₂ leaves", "after_fs": 258, "steps_calculated": 172, "highest_rise_of_the_group's_centre_Å": 5.4, "kinetic_energy_along_the_normal_eV": 1.34, "binding_that_remains_eV": 0.53, "spare_eV": 0.73, "gained_by_changes_of_spin_state_eV": 0.01, "drift_of_the_total_energy_%_of_the_kick": 1.0}, {"kick_eV": 26.29, "outcome": "HfCl₂ leaves", "after_fs": 223, "steps_calculated": 149, "highest_rise_of_the_group's_centre_Å": 5.48, "kinetic_energy_along_the_normal_eV": 2.64, "binding_that_remains_eV": 1.05, "spare_eV": 1.48, "gained_by_changes_of_spin_state_eV": 0.09, "drift_of_the_total_energy_%_of_the_kick": 1.0}, {"kick_eV": 30.19, "outcome": "HfCl₂ leaves", "after_fs": 183, "steps_calculated": 125, "highest_rise_of_the_group's_centre_Å": 5.71, "drift_of_the_total_energy_%_of_the_kick": 0.6}], "the_slowest_flight_that_left": {"about": "In r²SCAN, after the kick of 24.92 eV. The rise, the kinetic energy and the pull are along the normal, for the centre of mass of the kicked atoms with any ligands that hung on them, less any that have broken away. Their moment is that within the PAW spheres, which hold only part of it.", "columns": ["fs", "rise_Å", "kinetic_energy_eV", "the_cell's_potential_energy_eV", "pull_back_eV_per_Å", "moment_μB"], "rows": [[11.8, 0.55, 22.96, 1.85, 5.79, 0.0], [22.3, 1.01, 19.9, 4.33, 7.15, 0.0], [35.8, 1.56, 16.02, 7.05, 7.03, 0.0], [49.3, 2.04, 12.64, 9.49, 7.02, 0.0], [64.3, 2.51, 9.28, 12.43, 7.27, 0.0], [83.8, 3.01, 5.66, 14.7, 6.92, 0.0], [110.8, 3.52, 2.82, 16.31, 4.13, 0.42], [146.8, 4.01, 1.71, 17.51, -0.17, 0.62], [185.8, 4.52, 2.07, 18.29, -0.4, 0.64], [223.3, 5.01, 1.54, 17.63, 0.95, 0.68]], "hardest_pull_eV_per_Å": 7.32, "at_a_rise_of_Å": 2.68, "as_HfCl₂_comes_clear": {"angle_from_the_normal_deg": 44, "kinetic_energy_of_its_sideways_motion_eV": 1.28, "kinetic_energy_of_its_rotation_and_vibration_eV": 1.14, "kinetic_energy_of_the_slab_eV": 3.54, "largest_move_of_an_atom_of_the_slab_Å": 1.04}}, "tests_of_the_method": {"The frozen removal energy in r²SCAN on a shifted 2×2 mesh": {"eV": 21.39, "difference_eV": 0.04, "difference_%": 0.2}}, "structure": {"about": "In Å, with atoms counted from 0.", "cell": [[11.87, 0.0, 0.0], [-4.945, 11.033, 0.0], [0.0, 0.0, 25.0]], "symbols": ["H", "H", "H", "O", "O", "O", "H", "H", "H", "O", "O", "O", "O", "O", "O", "O", "O", "O", "Hf", "Hf", "Hf", "O", "O", "O", "Hf", "Hf", "Hf", "Hf", "Hf", "Hf", "O", "O", "O", "Hf", "Hf", "Hf", "O", "O", "O", "O", "O", "O", "O", "O", "O", "O", "O", "O", "O", "O", "O", "O", "O", "O", "Hf", "Hf", "Hf", "Hf", "Hf", "Hf", "O", "O", "O", "Hf", "Hf", "Hf", "O", "O", "O", "Hf", "Hf", "Hf", "O", "O", "O", "O", "O", "O", "O", "O", "O", "O", "O", "O", "O", "O", "O", "O", "O", "O", "Hf", "Hf", "Hf", "O", "O", "O", "Hf", "Hf", "Hf", "Hf", "Hf", "Hf", "O", "O", "O", "Hf", "Hf", "Hf", "O", "O", "O", "O", "O", "O", "O", "O", "H", "Cl", "Cl", "Cl", "H", "Cl"], "positions": [[0.148, 4.439, 2.0], [6.411, 8.122, 2.001], [5.751, 0.775, 2.004], [0.933, 4.409, 2.553], [7.196, 8.091, 2.554], [6.536, 0.742, 2.556], [1.708, 5.995, 2.787], [-3.897, 9.674, 2.787], [7.313, 2.317, 2.789], [2.221, 6.74, 3.193], [-3.384, 10.418, 3.194], [7.827, 3.063, 3.194], [-0.62, 7.793, 3.717], [10.59, 0.437, 3.717], [4.985, 4.115, 3.717], [4.84, 7.878, 3.891], [4.18, 0.523, 3.891], [-1.425, 4.201, 3.891], [9.5, 2.307, 4.263], [-1.71, 9.662, 4.263], [3.895, 5.984, 4.263], [2.403, 9.348, 4.307], [8.008, 5.67, 4.308], [1.743, 1.992, 4.309], [-1.849, 6.241, 4.467], [4.416, 9.918, 4.467], [3.756, 2.563, 4.468], [0.655, 3.841, 4.484], [6.92, 7.519, 4.484], [6.26, 0.164, 4.485], [-2.957, 8.05, 4.527], [8.253, 0.694, 4.528], [2.648, 4.372, 4.528], [1.168, 7.764, 4.787], [0.508, 0.409, 4.787], [6.774, 4.087, 4.787], [0.213, 5.793, 5.187], [6.478, 9.47, 5.187], [5.817, 2.116, 5.188], [-0.556, 2.245, 5.378], [5.71, 5.923, 5.378], [0.104, 9.6, 5.378], [2.897, 6.879, 5.728], [-2.708, 10.556, 5.728], [8.502, 3.201, 5.728], [-1.89, 6.475, 6.423], [4.372, 10.142, 6.42], [3.719, 2.802, 6.426], [6.622, 0.173, 6.79], [7.282, 7.516, 6.801], [1.021, 3.845, 6.796], [0.859, 7.661, 6.94], [6.469, 3.989, 6.944], [0.202, 0.307, 6.943], [-0.109, 5.658, 7.273], [5.496, 1.986, 7.276], [6.16, 9.336, 7.27], [5.985, 5.981, 7.589], [-0.275, 2.305, 7.575], [0.383, 9.661, 7.563], [4.214, 0.414, 7.5], [4.881, 7.761, 7.527], [-1.39, 4.087, 7.496], [-2.688, 10.877, 7.741], [2.914, 7.199, 7.736], [8.526, 3.512, 7.732], [9.64, 1.68, 7.733], [-1.567, 9.037, 7.743], [4.035, 5.362, 7.745], [-2.842, 7.473, 7.975], [8.36, 0.115, 7.971], [2.76, 3.791, 7.982], [8.021, 5.485, 8.334], [2.407, 9.17, 8.317], [1.759, 1.813, 8.327], [1.642, 5.648, 8.52], [7.246, 1.975, 8.525], [-3.961, 9.322, 8.515], [-1.115, 6.544, 8.827], [5.148, 10.226, 8.811], [4.51, 2.885, 8.839], [6.052, 6.415, 9.644], [0.441, 10.142, 9.581], [-0.211, 2.785, 9.588], [-2.309, 10.931, 9.866], [8.899, 3.58, 9.86], [3.281, 7.27, 9.86], [-3.19, 7.377, 10.061], [3.063, 11.051, 10.05], [2.409, 3.697, 10.061], [2.152, 9.091, 10.458], [7.803, 5.381, 10.442], [1.506, 1.728, 10.466], [0.145, 5.124, 11.14], [6.394, 8.794, 11.084], [5.759, 1.443, 11.13], [-3.56, 9.369, 10.694], [7.667, 2.006, 10.7], [2.038, 5.688, 10.687], [-1.07, 6.918, 10.757], [5.2, 10.584, 10.735], [4.542, 3.243, 10.772], [0.881, 7.499, 10.543], [6.517, 3.822, 10.641], [0.235, 0.135, 10.541], [-1.275, 3.502, 11.135], [-0.61, 10.868, 11.114], [4.939, 7.217, 11.123], [-1.513, 8.872, 11.246], [4.079, 5.201, 11.217], [9.725, 1.495, 11.164], [-2.28, 5.392, 11.444], [3.963, 9.087, 11.453], [3.323, 1.722, 11.454], [1.035, 9.902, 12.1], [0.381, 2.539, 12.103], [0.37, 1.98, 12.892], [2.564, 6.864, 12.933], [6.7, 6.249, 12.672], [-3.077, 10.52, 12.953], [1.014, 9.327, 12.877], [8.366, 3.08, 12.952]], "held_atoms": [0, 1, 2, 3, 4, 5, 6, 7, 8, 9, 10, 11, 12, 13, 14, 15, 16, 17, 18, 19, 20, 21, 22, 23, 24, 25, 26, 27, 28, 29, 30, 31, 32, 33, 34, 35, 36, 37, 38, 39, 40, 41, 42, 43, 44], "kicked_atoms": [107, 118], "direction_of_the_kick": [0, 0, 1], "moves_of_over_0.2_Å_by_the_end_of_the_trial_at_24.92_eV": {"O 62": [0.11, 0.0, 0.2], "O 72": [0.19, -0.13, -0.06], "O 75": [-0.02, -0.22, 0.02], "O 77": [0.02, 0.01, 0.22], "O 79": [-0.03, -0.04, 0.23], "O 81": [-0.03, -0.57, -0.08], "O 82": [-0.14, -0.23, 0.2], "O 83": [0.09, -0.23, 0.05], "O 84": [0.04, 0.0, 0.22], "O 86": [-0.42, -0.11, 0.04], "O 87": [-0.14, -0.14, 0.15], "O 88": [-0.14, -0.03, 0.16], "Hf 90": [-0.1, -0.17, 0.38], "O 93": [-0.08, -0.24, -0.07], "O 94": [0.22, 0.39, 0.84], "O 95": [-0.04, 0.0, 0.2], "Hf 96": [0.14, -0.09, 0.16], "Hf 99": [-0.02, -0.12, 0.2], "Hf 100": [0.02, -0.19, 0.26], "O 102": [0.0, -0.34, 0.94], "O 103": [0.11, 0.0, 0.52], "O 104": [-0.04, -0.18, 0.45], "Hf 106": [0.01, 0.12, 0.27], "Hf 107": [-1.28, 1.02, 5.47], "O 108": [-0.07, -0.13, 0.21], "O 109": [-0.28, -0.27, 0.37], "O 110": [-0.11, -0.22, 0.23], "O 112": [-0.18, 0.01, 0.28], "O 113": [-0.02, 0.13, 0.22], "O 114": [-0.13, 0.01, 0.27], "H 116": [0.13, 0.09, 0.13], "Cl 117": [-1.25, 0.4, 3.76], "Cl 118": [-1.48, 3.08, 5.06], "Cl 119": [0.86, 0.11, 0.5], "H 120": [-0.48, 0.03, 0.19], "Cl 121": [0.91, 0.11, 0.49]}}, "run_times": ["r²SCAN relaxation in VASP (122 atoms): 628 s on 32 vCPUs (AMD EPYC).", "single point in VASP (r²SCAN), 8 runs (118 to 122 atoms): 172 to 3,379 s each on 32 vCPUs (AMD EPYC, Intel Xeon).", "single points of a free atom or molecule in VASP, in several spin states (r²SCAN), 5 runs (2 to 4 atoms): 128 to 386 s each on 16 vCPUs (AMD EPYC, Intel Xeon).", "a leg of a r²SCAN trajectory in VASP, 30 runs (122 atoms): 2,535 to 5,136 s each on 32 vCPUs (AMD EPYC, Intel Xeon).", "single points in VASP (r²SCAN, r²SCAN+rVV10, PBEsol, RPBE), 2 runs (120 to 122 atoms): 328 to 909 s each on 32 vCPUs (AMD EPYC).", "single points of a free atom or molecule in VASP, in several spin states (r²SCAN, r²SCAN+rVV10, PBEsol, RPBE) (2 atoms): 225 s on 16 vCPUs (AMD EPYC).", "r²SCAN single point in VASP, with Bader's charges by critic2 (122 atoms): 153 s on 32 vCPUs (AMD EPYC).", "single points in VASP (r²SCAN, HSE06), 2 runs (120 to 122 atoms): 910 to 3,062 s each on 32 vCPUs (AMD EPYC).", "single points of a free atom or molecule in VASP, in several spin states (r²SCAN, HSE06) (2 atoms): 232 s on 16 vCPUs (AMD EPYC)."]}